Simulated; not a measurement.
{"formula": "Cs3Ce3MnS8", "space_group": "R-3m", "property": "orbital make-up of the electronic states", "method": {"name": "r²SCAN+rVV10, with Löwdin's projections of the states", "program": "our DFT code", "known_error": "In our tests on 61 crystals, our DFT code and VASP agreed within 0.05 eV on a centre and 1 point on a share nine times in ten, but another choice of orbitals often changes a share by 10 to 60% of itself, and typically moves a centre by 0.1 eV, or by 0.3 for an early metal's d and 0.7 for a metal's p."}, "notes": ["Our DFT code projects the states on free atoms' orbitals, made orthogonal by Löwdin's method, and our own script averages over energy, so counts and shares are approximate.", "A shell's centre is the mean energy of the middle 80% of its filled states, over all its element's atoms, and its marks are the means around their 10% and 90% points. Its count includes its share of the bonds, so a formally empty shell has one too.", "Energies are from the Fermi level, and states are counted down to −12 eV, or −17 for Cs 5p, Ce 5d and S 3p. A shell may have gaps between its marks, so its centre is a mean and needn't be a level. Weight in a distant band can pull a mark far out, and the centre too.", "Densities of states are of both spins, and are converged to about 5%, except beside narrow peaks and in dips. Those at the Fermi level are averaged over about 0.1 eV, so beside a steep edge they take in its tail.", "The empty d shell of Cs isn't projected on, though those of Ca, Sr and Ba are. So the other atoms' figures take in part of that weight, and can read up to about a fifth higher than they would beside one of those three.", "Most metals' empty p shells aren't projected on, so their neighbours' counts and shares take in part of that weight.", "The d shell of Ce is wide enough to take in part of the neighbours' states, so its weight in the filled states and at the Fermi level can be too high.", "These states are calculated without spin–orbit coupling, which would split Ce 4f and Cs 5p.", "The remaining notes are on the crystal's structure and ground state.", "r²SCAN leaves the 4f electron of trivalent Ce at the Fermi level, which can make an insulator a metal. A partly filled 4f shell has several states in r²SCAN, and a calculation can end in one that is up to 0.1 eV per atom above the lowest.", "Without a U, r²SCAN+rVV10 can turn an insulating sulfide or selenide with moments into a metal, as r²SCAN did GaV₄S₈ in our tests, though most such metals had no gap in HSE06 either.", "r²SCAN+rVV10 can give a metal moments that are too large, or that the real one lacks, and can choose the wrong order."], "values": {"filled_shells": {"Cs 5p": {"electrons_per_atom": 6.0, "centre_eV": -8.92, "lower_mark_eV": -9.5, "upper_mark_eV": -8.6}, "Ce 5d": {"electrons_per_atom": 2.0, "centre_eV": null, "lower_mark_eV": null, "upper_mark_eV": -2.0}, "Ce 4f": {"electrons_per_atom": 1.0, "centre_eV": -1.18, "lower_mark_eV": -2.5, "upper_mark_eV": 0.0}, "Mn 3d": {"electrons_per_atom": 5.3, "centre_eV": -2.83, "lower_mark_eV": -3.6, "upper_mark_eV": -1.0}, "S 3p": {"electrons_per_atom": 4.8, "centre_eV": -2.42, "lower_mark_eV": -3.6, "upper_mark_eV": -1.4}}, "states_at_the_fermi_level_per_eV_per_atom": 0.93, "mean_states_per_eV_per_atom_in_ranges_from_the_fermi_level": {"−1.5 to 0 eV": 0.36, "−0.3 to 0 eV": 0.39, "0 to 0.3 eV": 0.47, "0 to 1.5 eV": 1.83}, "shares_at_the_fermi_level_percent": {"Ce 4f": 99, "S 3p": 1}, "states_at_the_fermi_level_per_eV_per_atom_of_its_element": {"Ce 5d": 0.008, "Ce 4f": 4.57, "Mn 3d": 0.021, "S 3p": 0.01}}, "structure": {"cell": {"a": 8.105, "c": 24.298}, "sites": [["Cs", "9d", 0.5, 0, 0.5], ["Ce", "9e", 0.5, 0, 0], ["Mn", "3a", 0, 0, 0], ["S", "6c", 0, 0, 0.2712], ["S", "18h", 0.1627, 0.8373, 0.0582]], "relaxed_in": "r²SCAN+rVV10", "starting_structure": "a calculated one from the Alexandria database"}, "ground_state": {"method": "r²SCAN+rVV10", "program": "our DFT code", "energy_above_hull_meV_per_atom": 72, "magnetic_order": "ferromagnetic"}, "notes_on_the_results": {"notes": ["Part of Ce 5d lies far down, among the s bands, which pull its lower mark down to −12.2 eV, and can pull its centre too, which comes out at −4.05 eV, so neither is given as a value.", "Within 1.5 eV of the Fermi level the density of states, per eV and atom and averaged over about 0.1 eV, is highest (5.00) at +0.90 eV. It stays above half of that from +0.73 to +1.18 eV. Unaveraged, it is under 0.002, as in a gap or a very light band, from about −1.23 to −0.78 eV.", "The remaining notes are on the crystal's structure and ground state.", "The ground state's Fermi level lies less than 0.1 eV below a gap of about 0.4 eV, with 2 holes between them for every 15 atoms."]}, "run_times": {"this_property": ["Our DFT code, r²SCAN+rVV10 single point with density of states (15 atoms, 6×6×6 k-mesh, 10×10×10 k-mesh for the density of states, spin-polarised): 4.1 min on 16 vCPUs (Intel Xeon)."]}}